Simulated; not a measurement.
{"formula": "AuTe2Cl", "space_group": "Cmcm", "property": "plasma frequency and Fermi velocity", "method": {"name": "r²SCAN+rVV10", "program": "The DFT code and BoltzTraP2 26.3.1", "known_error": "In our tests on 28 metals, its plasma frequencies missed the measured ones by 13% in the median and were mostly too high, most of all in the magnets Fe and FeSn, at 1.7 and 2.6 times the measured."}, "notes": ["BoltzTraP2 interpolated the bands from 7766 irreducible k-points. The sums over the Fermi surface are at 300 K, without spin–orbit coupling. The plasma frequency is Drude's, unscreened. All electrons are taken to have one mean free path λ, which isn't calculated. Correlations that make electrons heavier are left out."], "caution": "Some of these results are doubtful; see the notes after them.", "values": {"plasma_frequency_eV": 1.09, "rms_fermi_velocity_1e5_m_per_s": 4.49, "resistivity_times_mean_free_path_1e-16_ohm_m2": 219, "lowest_plasma_frequency_eV": 0.18, "highest_plasma_frequency_eV": 1.6, "resistivity_times_mean_free_path_along_best_axis_1e-16_ohm_m2": 127, "resistivity_times_mean_free_path_along_worst_axis_1e-16_ohm_m2": null}, "structure": {"cell": {"a": 4.046, "b": 11.982, "c": 8.803}, "sites": [["Au", "4c", 0, 0.088, 0.25], ["Te", "8f", 0, 0.3898, 0.551], ["Cl", "4c", 0, 0.8373, 0.25]], "relaxed_in": "r²SCAN+rVV10", "starting_structure": "a measured one from the Crystallography Open Database"}, "ground_state": {"method": "r²SCAN+rVV10", "program": "dft", "energy_above_hull_meV_per_atom": 0, "magnetic_order": "none"}, "notes_on_the_results": {"notes": ["The plasma frequency is 1.60 eV along a, 0.99 along c and 0.18 along b, with a root mean square of 1.09. On their own k-mesh, these sums have 0.060 states per eV and atom at the Fermi level.", "The resistivity times λ is 127 × 10⁻¹⁶ Ω m² along a, 180 along c and 3600 along b, with a harmonic mean of 219. A product of over 999 isn't given as a value, since it is only rough, and the k-mesh's noise can make it far too low.", "A plasma frequency under 0.2 eV may be mostly the k-mesh's noise.", "In this method it has few carriers, whose number rests on a slight overlap of the bands, so these figures are only rough.", "The remaining notes are on the crystal's structure and ground state.", "Learned potentials relaxed some other structures of this formula and put them higher, and DFT didn't calculate them, so one may still be lower."]}, "run_times": {"this_property": ["r²SCAN+rVV10 single point with band energies, 16 runs (8 atoms, 240 k-points): from 9 s (bands at 81 k-points) to 51 s (bands at 1,553 k-points) on 16 vCPUs (AMD EPYC), summing to 6.7 min.", "BoltzTraP2, band interpolation and Boltzmann transport, 5 runs (8 atoms, 3 bands): from 4 s (171 irreducible k-points) to 32 s (2,906 irreducible k-points) on 4 vCPUs (AMD EPYC), summing to 55 s.", "BoltzTraP2, band interpolation and Boltzmann transport (8 atoms, 3 bands, 7,766 irreducible k-points): 4.5 min on 32 vCPUs (AMD EPYC).", "Together these used 4.3 vCPU-hours."]}}